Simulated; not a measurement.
{"formula": "C5H9LuN2O8", "space_group": "C222_1", "property": "piezoelectric response", "method": {"name": "r²SCAN+rVV10, from the Berry phases and stresses of strained cells, the Born charges and the vibrations at Γ, at 0 K, with the response to a field in r²SCAN", "program": "dft", "known_error": "In our tests of r²SCAN on three crystals like wurtzite, d₃₃ was 2 to 20% from the measured one, and a soft crystal's coefficients, or those whose electrons' and atoms' parts largely cancel, can be much further off."}, "notes": ["The H nuclei's zero-point motion is left out, and can change the response greatly where a hydrogen bond is short or a group of atoms turns easily.", "The coefficients are the independent ones of one domain, in Voigt's notation, with x along a and y in the plane of a and b. e is for a held strain, and d for a free crystal. Both change sign in the inverted crystal.", "The remaining notes are on the crystal's structure and ground state.", "The gap in r²SCAN+rVV10 is typically 20 to 30% too narrow, by our tests."], "caution": "Some of these results are doubtful; see the notes after them.", "structure": {"cell": {"a": 6.561, "b": 18.155, "c": 8.287}, "sites": [["N", "8c", 0.1417, 0.0603, 0.1662], ["H", "4a", 0.747, 0, 0], ["H", "4b", 0, 0.1537, 0.25], ["H", "4b", 0, 0.8111, 0.25], ["H", "8c", 0.1605, 0.0046, 0.1724], ["H", "8c", 0.2093, 0.2088, 0.4417], ["H", "8c", 0.2396, 0.0915, 0.0994], ["Lu", "4b", 0, 0.3567, 0.25], ["C", "4a", 0.5788, 0, 0], ["C", "4b", 0, 0.0937, 0.25], ["C", "4b", 0, 0.8717, 0.25], ["C", "8c", 0.2343, 0.2554, 0.5251], ["O", "8c", 0.013, 0.4491, 0.4284], ["O", "8c", 0.1669, 0.096, 0.7275], ["O", "8c", 0.173, 0.3178, 0.4816], ["O", "8c", 0.177, 0.257, 0.1565]], "relaxed_in": "r²SCAN+rVV10", "starting_structure": "a measured one from the Crystallography Open Database"}, "values": {"largest_longitudinal_e_C_per_m2": null, "largest_longitudinal_d_pC_per_N": null, "largest_shear_d_pC_per_N": null, "size_of_hydrostatic_d_pC_per_N": null, "largest_longitudinal_g_mV_m_per_N": null, "largest_thickness_coupling_k2_percent": null, "largest_shear_thickness_coupling_k2_percent": null, "largest_clamped_film_e31f_C_per_m2": null, "largest_harvesting_figure_GPa": null, "e_C_per_m2": null, "d_pC_per_N": null}, "ground_state": {"method": "r²SCAN+rVV10", "program": "dft", "energy_above_hull_meV_per_atom": 121, "magnetic_order": "none"}, "notes_on_the_results": {"notes": ["The numbers that follow are only as calculated, and are too unsure to count as results. A small error in the forces would change the coefficients e by more than a quarter, mostly through the vibration at 49 cm⁻¹. That vibration's kinetic energy is 54% O, 21% N, 11% C and 11% H.", "Piezoelectric stress coefficients, with x along a and y in the plane of a and b: e₁₄ = −0.15, e₂₅ = 0.04 and e₃₆ = 0.03 C/m². Strain coefficients, for a free crystal, as calculated but too unsure to count: d₁₄ = −8.9, d₂₅ = 1.9 and d₃₆ = 2.5 pC/N.", "Elastic constants, with the atoms free and no field: C₁₁ = 78.2, C₁₂ = 38.1, C₁₃ = 33.9, C₂₂ = 97.3, C₂₃ = 51.3, C₃₃ = 51.6, C₄₄ = 17.2, C₅₅ = 20.4 and C₆₆ = 11.6 GPa.", "The longitudinal e is largest in size along (x, y, z) = (0.58, 0.58, 0.58), at −0.03 C/m². Of that, −0.10 comes from the electrons with the atoms held, and +0.07 from the atoms' shifts.", "A plate's most nearly longitudinal thickness vibration has a coupling k² of under 0.1%, however the plate is cut. A shear thickness vibration's k² is too unsure to count as a result, since a small error in the forces would change it by more than a quarter.", "A clamped film's transverse coefficient e₃₁,f is too unsure to count as a result, since a small error in the forces would change it by more than a quarter.", "The strain coefficients d are too unsure to count one by one, since together they would change by more than a quarter with C₁₁, C₂₂, … C₆₆ each 1 GPa stiffer and the vibrations stiffer by their likely error. Most of that change comes from the vibrations, the lowest of which is at 49 cm⁻¹. So stiffened, a plate's largest voltage coefficient g would be 8.3 mV m/N and the largest shear coefficient would be 2.4 pC/N. The largest longitudinal d is less sensitive, and is 0.9 pC/N in size, with the field along (x, y, z) = (0.58, 0.58, 0.58). The crystal isn't polar, so an equal pressure on all sides gives no polarisation.", "Those oversensitive figures came out as follows: the shear k² 0.5%, e₃₁,f 0.16 C/m², e₃₁,f²/ε 0.4 GPa, a plate's largest g 16.1 mV m/N and the largest shear coefficient 8.9 pC/N.", "The electrons' and the atoms' parts largely cancel, so e and the figures that follow from it are rough.", "The lowest vibration at Γ, at 49 cm⁻¹, is too near zero to tell whether the crystal would distort."]}, "run_times": {"this_property": ["r²SCAN+rVV10 finite-difference Γ-point phonons with their ground state (50 atoms, 24 k-points): 12 min on 16 vCPUs (Intel Xeon).", "r²SCAN DFPT permittivity and Born charges with their ground state (50 atoms, 24 k-points, further k-points of its own for the field's response): 34 s on 16 vCPUs (Intel Xeon).", "r²SCAN+rVV10 single point with Berry-phase polarisation, 7 runs (50 atoms, 48 k-points): 10 to 19 s each on 16 vCPUs, summing to 1.7 min.", "Together these used 3.8 vCPU-hours."]}}